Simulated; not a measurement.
{"formula": "Nb12VAl3", "space_group": "Pmmm", "property": "magnetic ordering temperature, exchange couplings and magnons", "method": {"name": "r²SCAN linear response, with a classical Monte Carlo", "program": "The DFT code and UppASD 6.0.2"}, "notes": ["The spins are turned slightly, with all the electrons free to relax, and the energy is mapped on E = −Σ J e·e over pairs of unit vectors, so a positive J favours parallel spins.", "The Curie–Weiss temperature is much rougher than an ordering temperature, and can have the wrong sign where couplings compete.", "A coupling's neighbours are the number of such pairs that an atom of its first site has, on average.", "The remaining notes are on the crystal's structure and ground state.", "r²SCAN can give a metal moments that are too large, or that the real one lacks, and can choose the wrong order."], "caution": "Some of these results are doubtful; see the notes after them.", "values": {"curie_temperature_K": 114, "mean_field_temperature_K": 180, "curie_weiss_temperature_K": 180, "model_keeps_the_order": true, "magnon_bandwidth_meV": 207, "mean_spins_with_what_they_induce_μB": {"V": 0.88}, "chief_couplings": [{"pair": "V–V", "distance_Å": 5.17, "neighbours": 2, "J_meV": 9.1}, {"pair": "V–V", "distance_Å": 5.21, "neighbours": 2, "J_meV": 11.4}, {"pair": "V–V", "distance_Å": 7.34, "neighbours": 4, "J_meV": 0.3}, {"pair": "V–V", "distance_Å": 10.33, "neighbours": 2, "J_meV": 2.5}, {"pair": "V–V", "distance_Å": 10.33, "neighbours": 2, "J_meV": 0.2}, {"pair": "V–V", "distance_Å": 15.5, "neighbours": 2, "J_meV": -0.6}]}, "structure": {"cell": {"a": 5.168, "b": 5.206, "c": 10.323}, "sites": [["Nb", "2i", 0.2546, 0, 0], ["Nb", "2j", 0.2557, 0, 0.5], ["Nb", "2r", 0, 0.5, 0.123], ["Nb", "2r", 0, 0.5, 0.3749], ["Nb", "4v", 0.5, 0.2549, 0.2481], ["V", "1f", 0.5, 0.5, 0], ["Al", "1h", 0.5, 0.5, 0.5], ["Al", "2q", 0, 0, 0.2507]], "relaxed_in": "r²SCAN", "starting_structure": "a calculated one from the Alexandria database"}, "ground_state": {"method": "r²SCAN", "program": "dft", "energy_above_hull_meV_per_atom": 22, "magnetic_order": "ferromagnetic", "kind_of_order_is_decided_in_this_method": false}, "notes_on_the_results": {"notes": ["In this calculation it is a metal.", "All of one atom's couplings add up to: V +46.5 meV. The model fades them out between 12 and 24 Å, and each sum is of the faded ones, though the chief couplings are given whole.", "In the model this order is stable against every small turn, so no spiral, canting or other order lies lower.", "Moments this small change their size as they turn, which the model leaves out, so the temperatures may be wrong by a factor of two or more.", "The magnons are from linear spin-wave theory without anisotropy, and the stiffness D of ħω = Dq² is 444 meV Å², the geometric mean of three principal values that run from 200 to 960. That is an exchange stiffness A of 0.57 pJ/m. But the long waves depend too much on distant couplings for that to be given as a value. The higher magnons would be broadened by the electrons' spin flips. The model holds these small moments at a fixed size, so its magnons may be far off.", "The response is on a k-mesh of 490 points, with a smearing of 0.1 eV.", "A metal's distant couplings converge slowly. In our test on 142 metals of up to 16 atoms, by the force theorem, a k-mesh 1.5 times as fine, with the couplings faded out by 36 Å, changed the mean-field temperature by a median 1%. It changed those stiffnesses and magnon speeds that we would give as values by a median 3%, and one in ten by over 14%, and it reversed the order's stability against small turns in 9 of the metals.", "The remaining notes are on the crystal's structure and ground state.", "The magnetic order is undecided, since the lowest states are too close to rank with confidence."]}, "run_times": {"this_property": ["r²SCAN single point (16 atoms, 64 k-points, spin-polarised, light settings): 23 s on 4 vCPUs (AMD EPYC).", "r²SCAN single point with exchange couplings (16 atoms, 490 k-points, spin-polarised): 11 min on 16 vCPUs (Intel Xeon).", "UppASD, classical Heisenberg Monte Carlo temperature scan with the model's ground state and spin waves (1 spin and 112 couplings per cell, supercells of some thousands of spins): 2.1 min on 2 vCPUs (AMD EPYC).", "Together these used 3.1 vCPU-hours."]}}